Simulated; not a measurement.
{"property": "core-level binding energies and their shifts (XPS)", "surface": "bare Cu₂O(111)", "species": "Hf(MeCp)2Me(OMe) (methoxo(methyl)bis(methylcyclopentadienyl)hafnium), after a reaction on the surface. It is split into C13H17HfO (bonded to the surface's O) and CH3 (bonded to the surface's Cu). Within the adsorbate 1 Hf–C bond opened.", "structure_from": "r²SCAN+rVV10 in our DFT code relaxed it, after a search with a learned potential. That search was for the whole adsorbate and met this product on the way, so other products may lie lower, and the barrier to it wasn't calculated. In that functional it lies at -2.80 eV from the clean slab and the free adsorbate.", "series": ["Core levels of the products of the adsorption of compounds of Hf on bare Cu₂O(111), changing the ligands"], "slab": "The slab was cut from the bulk crystal, with 4 trilayers, of which the lowest 2 are held. Its back is bare and relaxed. Here its cell has 33 O, 64 Cu, Hf, 14 C and 20 H in all, on 1.24 nm², which makes 0.81 of the added species per nm². This is the stoichiometric face, whose singly bonded Cu have sunk sideways, 1.6 Å from their sites, and move easily. A face without them may be more stable, and wasn't tried. The clean face is metastable, as a rearranged form of a slab of 96 atoms lies about 0.1 eV lower in r²SCAN+rVV10.", "definition": "A binding energy is the energy that takes one electron out of that atom's core shell, with the other electrons relaxed and the nuclei held, as in the main line of an X-ray photoelectron spectrum (XPS). It counts from the clean face's vacuum level, with the substrate's own lines held where they are on the clean face, as spectra are aligned in practice. A measured spectrum counts from the sample's Fermi level, and so lies several eV lower, so it's the distances between the lines here, the substrate's included, that compare with one. A shift is this line less the other, so that a positive one is a higher binding energy. Its initial-state part is the change in the depth of the shell's Kohn–Sham level without a hole, and its final-state part is the rest, which is negative where the hole is better screened. Satellites, multiplets and vibrations are left out.", "method": "Plane-wave PAW DFT in VASP 6.6.1, in r²SCAN, HSE06 and PBEsol, all on that one structure, with a cutoff of 450 eV, real-space projectors, Gaussian smearing of 0.05 eV, the Γ point, and the Coulomb kernel cut off across the vacuum. The PAW files are O, Cu, Hf_sv_GW, C and H. Each energy is the difference of two self-consistent total energies, with and without the hole (ΔSCF). The hole is spherical and has no spin, and the rest of the core is frozen. The runs have no spin. The electron leaves the slab. Our own classical correction turns the thin slab, with a hole in every cell, into a thick solid with one hole. It treats the hole as a charge in a layered dielectric (after Komsa and Pasquarello, Phys. Rev. Lett. 110, 095505, 2013), whose permittivity is the slab's own answer to a field in r²SCAN. With a hole the bands' fillings are held, with few or no empty bands, so VASP's warnings of too few bands and of their order are expected. The energy is minimised until a step gains under 3 meV, or for at most 16 steps (twice, if those still gain over 30), in PBEsol from the ground state's orbitals, and then in each other functional from the last one's. That aims at the state which grows out of the ground state, though where the hole pulls an empty level down, electrons can drift into it. Charges are Bader's, from critic2, and count the hole's own. They're only a rough guide to a shift, since a hole makes its atom's basin swell, and the border between two atoms of one element moves easily. So a species' gain of Bader electrons overstates what the hole draws from the slab, most of all where its atom is bonded to the surface. A bond here is a distance within about 0.4 Å of the sum of two covalent radii.", "scale": "The calculation gives only differences, so each functional is made to match one measured line of each element, which no shift depends on: Hf 4f7/2 at 14.2 eV from the Fermi level in hafnium (as given by the X-Ray Data Booklet), with HSE06 made to match r²SCAN on HfCl4 gas instead; C 1s at 290.84 eV in CH4 gas (as given by Wang and Chong, 2025); O 1s at 539.9 eV in H2O gas (as given by Ozaki et al., 2016); Cu 2p3/2 at 932.7 eV from the Fermi level in copper (as given by the X-Ray Data Booklet), with HSE06 made to match r²SCAN on Cu(hfac)(vtms) gas instead. ", "known_errors": "Our lab check was on OH, water and small molecules on oxides, half of them on TiO₂. r²SCAN missed 14 measured shifts between two lines of one element in one sample by 0.30 eV on average, or 11% of their mean size (HSE06 by 0.31 eV and PBEsol by 0.29 eV), and by 1.1 at most, and had the right sign in 14 of the 14 of 0.2 eV or more. It missed 4 distances between lines of unlike elements by 0.34 eV on average, or 0.16% (HSE06 by 0.26 eV and PBEsol by 0.53 eV), and by 0.5 at most. That met our own marks. It had no case like this one, with such a species on this sort of substrate, so these values' errors may be larger. A transition metal's own line in a compound is less sure: r²SCAN missed 6 measured shifts of Ti, Cr, Fe and Co between gases by 0.45 eV on average, or 18% (HSE06 by 0.30 eV). The scale of Hf and Cu is set in a metallic crystal, and carries over to other materials less well. On such scales r²SCAN's binding energies of gases were off from measurements by -0.1 to +0.1 eV for Sn, -1.2 to -0.3 eV for Ti, -1.1 to -0.3 eV for Cr, +0.3 to +0.4 eV for Fe and +0.2 to +0.9 eV for Co (at most 0.3%), and no other element was tested. A distance between such a line and another element's has that error too, and shifts between like compounds should be surer. On the molecules by which we chose the PAW files, r²SCAN's shifts differed on average from those of all-electron PySCF, whose whole core relaxes, by 0.04 eV for Hf (2%; 3 molecules; 0.25 eV in the final-state part alone), 0.05 eV for C (1%; 10 molecules; 0.03 eV in the final-state part alone), 0.03 eV for O (2%; 8 molecules; 0.05 eV in the final-state part alone) and 0.09 eV for Cu (16%; 3 molecules; 0.10 eV in the final-state part alone). In tests on a few insulators and semiconductors, a line moved by 0.03 eV on average and 0.16 at most with the holes twice as far apart, at the same coverage (21 holes, in PBEsol); by 0.03 eV on average and 0.10 at most with a thicker slab (9 holes, in PBEsol); by 0.01 eV on average and 0.08 at most with a finer k-mesh (15 holes, in PBEsol); by 0.03 eV on average and 0.13 at most with a cutoff of 600 eV and exact projectors (9 holes, in r²SCAN). Between our thin slabs of one compound, the distance of the substrate's own lines from each other varies by up to about 0.4 eV (0.7 in SrTiO₃). No shift of a surface species from a free molecule was checked against measurements, and such a one also has the error of the face's vacuum level. The lines are for this coverage, and include the field of the species in the other cells. In three PBEsol tests outside metals, a quarter of the coverage moved a line by 0.14 to 0.37 eV, or 14 to 27% of the species' change to the vacuum level. A line also depends on its structure: bonds 0.02 Å shorter moved one molecule's Hf 4f by 0.22 eV.", "doubts_on_the_structure": ["Its slab is in a rearranged form, 0.1 eV below that of the clean face whose lines are given here, and its energy counts from that lower one."], "substrate": {"about": "Its own lines are of a hole on one atom near the clean slab's middle, which is only 4 Å under its outermost atoms, moved by their initial-state shifts to the mean of that element's atoms there.", "binding_energy_eV": {"Cu 2p3/2": {"r²SCAN": 937.39, "HSE06": 937.46, "PBEsol": 937.4}, "O 1s": {"r²SCAN": 535.73, "HSE06": 535.67, "PBEsol": 536.01}}, "standard_deviation_of_those_atoms'_levels_in_r²SCAN_eV": {"Cu": 0.1, "O": 0.0}, "electronic_permittivity_in_the_slab's_middle_in_r²SCAN": 9.4, "change_of_the_vacuum_level_from_the_clean_face's_in_r²SCAN_eV": -1.22}, "lines": [{"line": "Hf 4f7/2", "atom": "Hf1", "which_is": "Hf in C13H17HfO, bonded to O and 10 C, and to O of the surface", "atoms_like_it_with_itself": 1, "bond_lengths_ang": {"O": [1.94], "C": "2.50 to 2.58", "surface O": [2.09]}, "height_over_the_clean_face's_outermost_heavy_atom_ang": 2.2, "doubt": "Its energy was slow to settle, probably as electrons drifted into a level that the hole pulls down. So every functional's value may include some or all of that transfer, and a measured line may be split, or lie higher. ", "binding_energy_eV": {"r²SCAN": 21.5, "HSE06": 21.46, "PBEsol": 21.21}, "shifts": [{"from": "free Hf(MeCp)2Me(OMe)'s Hf bonded to O and 11 C", "eV": {"r²SCAN": 0.67, "HSE06": 0.77, "PBEsol": 0.6}, "initial-state_part_in_r²SCAN_eV": 1.99, "final-state_part_in_r²SCAN_eV": -1.32}], "in_r²SCAN": {"bader_charge_without_and_with_the_hole_e": [2.31, 2.24], "species'_gain_of_bader_electrons_with_the_hole": 0.29, "correction_for_the_hole's_images_already_included_eV": 2.8}}, {"line": "C 1s", "atom": "C2", "which_is": "C in CH3, bonded to 3 H, and to Cu of the surface", "atoms_like_it_with_itself": 1, "bond_lengths_ang": {"H": [1.09, 1.1, 1.1], "surface Cu": [1.89]}, "height_over_the_clean_face's_outermost_heavy_atom_ang": 1.3, "binding_energy_eV": {"r²SCAN": 287.95, "HSE06": 287.89, "PBEsol": 288.05}, "shifts": [{"from": "free Hf(MeCp)2Me(OMe)'s C bonded to 3 H and Hf", "eV": {"r²SCAN": -0.23, "HSE06": -0.32, "PBEsol": -0.26}, "initial-state_part_in_r²SCAN_eV": 1.41, "final-state_part_in_r²SCAN_eV": -1.64}], "in_r²SCAN": {"bader_charge_without_and_with_the_hole_e": [-0.26, -1.14], "species'_gain_of_bader_electrons_with_the_hole": 0.41, "correction_for_the_hole's_images_already_included_eV": 2.61}}, {"line": "O 1s", "atom": "O3", "which_is": "O in C13H17HfO, bonded to C and Hf", "atoms_like_it_with_itself": 1, "bond_lengths_ang": {"C": [1.4], "Hf": [1.94]}, "height_over_the_clean_face's_outermost_heavy_atom_ang": 1.9, "doubt": "Its energy was slow to settle, probably as electrons drifted into a level that the hole pulls down. So every functional's value may include some or all of that transfer, and a measured line may be split, or lie higher. ", "binding_energy_eV": {"r²SCAN": 536.38, "HSE06": 536.34, "PBEsol": 536.48}, "shifts": [{"from": "the substrate's own line", "eV": {"r²SCAN": 0.65, "HSE06": 0.67, "PBEsol": 0.47}, "initial-state_part_in_r²SCAN_eV": -0.59, "final-state_part_in_r²SCAN_eV": 1.24}, {"from": "free Hf(MeCp)2Me(OMe)'s O bonded to C and Hf", "eV": {"r²SCAN": -0.06, "HSE06": -0.01, "PBEsol": -0.14}, "initial-state_part_in_r²SCAN_eV": 1.44, "final-state_part_in_r²SCAN_eV": -1.5}], "in_r²SCAN": {"bader_charge_without_and_with_the_hole_e": [-1.23, -0.73], "species'_gain_of_bader_electrons_with_the_hole": 0.18, "correction_for_the_hole's_images_already_included_eV": 2.75}}, {"line": "C 1s", "atom": "C4", "which_is": "C in C13H17HfO, bonded to H, 2 C and Hf", "atoms_like_it_with_itself": 8, "bond_lengths_ang": {"H": [1.08], "C": [1.41, 1.42], "Hf": [2.53]}, "height_over_the_clean_face's_outermost_heavy_atom_ang": 2.4, "binding_energy_eV": {"r²SCAN": 289.81, "HSE06": 289.91, "PBEsol": 289.83}, "shifts": [{"from": "free Hf(MeCp)2Me(OMe)'s C bonded to H, 2 C and Hf (the mean of 8 such atoms, at 289.80 eV in r²SCAN, which lie from 289.61 to 289.94)", "eV": {"r²SCAN": 0.0, "HSE06": 0.03, "PBEsol": -0.06}, "initial-state_part_in_r²SCAN_eV": 1.29, "final-state_part_in_r²SCAN_eV": -1.29}], "in_r²SCAN": {"bader_charge_without_and_with_the_hole_e": [-0.15, -1.29], "species'_gain_of_bader_electrons_with_the_hole": 0.18, "range_of_the_like_atoms'_initial-state_shifts_from_this_one_eV": [-0.12, 0.14], "correction_for_the_hole's_images_already_included_eV": 2.85}}, {"line": "C 1s", "atom": "C5", "which_is": "C in C13H17HfO, bonded to 3 H and O", "atoms_like_it_with_itself": 1, "bond_lengths_ang": {"H": [1.1, 1.1, 1.1], "O": [1.4]}, "height_over_the_clean_face's_outermost_heavy_atom_ang": 2.3, "binding_energy_eV": {"r²SCAN": 291.41, "HSE06": 291.45, "PBEsol": 291.3}, "shifts": [{"from": "free Hf(MeCp)2Me(OMe)'s C bonded to 3 H and O", "eV": {"r²SCAN": -0.32, "HSE06": -0.26, "PBEsol": -0.41}, "initial-state_part_in_r²SCAN_eV": 1.16, "final-state_part_in_r²SCAN_eV": -1.48}], "in_r²SCAN": {"bader_charge_without_and_with_the_hole_e": [0.5, -0.54], "species'_gain_of_bader_electrons_with_the_hole": 0.15, "correction_for_the_hole's_images_already_included_eV": 2.78}}, {"line": "C 1s", "atom": "C6", "which_is": "C in C13H17HfO, bonded to 3 C and Hf", "atoms_like_it_with_itself": 2, "bond_lengths_ang": {"C": [1.41, 1.42, 1.49], "Hf": [2.58]}, "height_over_the_clean_face's_outermost_heavy_atom_ang": 2.7, "doubt": "Its energy was slow to settle, probably as electrons drifted into a level that the hole pulls down. So every functional's value may include some or all of that transfer, and a measured line may be split, or lie higher. ", "binding_energy_eV": {"r²SCAN": 290.07, "HSE06": 290.2, "PBEsol": 290.12}, "shifts": [{"from": "free Hf(MeCp)2Me(OMe)'s C bonded to 3 C and Hf", "eV": {"r²SCAN": 0.07, "HSE06": 0.11, "PBEsol": 0.0}, "initial-state_part_in_r²SCAN_eV": 1.33, "final-state_part_in_r²SCAN_eV": -1.26}], "in_r²SCAN": {"bader_charge_without_and_with_the_hole_e": [-0.14, -1.25], "species'_gain_of_bader_electrons_with_the_hole": 0.18, "correction_for_the_hole's_images_already_included_eV": 2.85}}, {"line": "C 1s", "atom": "C7", "which_is": "C in C13H17HfO, bonded to 3 H and C", "atoms_like_it_with_itself": 2, "bond_lengths_ang": {"H": [1.09, 1.09, 1.09], "C": [1.49]}, "height_over_the_clean_face's_outermost_heavy_atom_ang": 2.6, "binding_energy_eV": {"r²SCAN": 290.16, "HSE06": 290.22, "PBEsol": 290.08}, "shifts": [{"from": "free Hf(MeCp)2Me(OMe)'s C bonded to 3 H and C", "eV": {"r²SCAN": -0.33, "HSE06": -0.28, "PBEsol": -0.41}, "initial-state_part_in_r²SCAN_eV": 1.01, "final-state_part_in_r²SCAN_eV": -1.34}], "in_r²SCAN": {"bader_charge_without_and_with_the_hole_e": [0.08, -1.15], "species'_gain_of_bader_electrons_with_the_hole": 0.14, "range_of_the_like_atoms'_initial-state_shifts_from_this_one_eV": [0.0, 0.27], "correction_for_the_hole's_images_already_included_eV": 2.85}}, {"line": "Cu 2p3/2", "atom": "Cu8", "which_is": "surface Cu bonded to O, and to C of the species", "atoms_like_it_with_itself": 1, "bond_lengths_ang": {"O": [1.87], "species C": [1.89]}, "height_over_the_clean_face's_outermost_heavy_atom_ang": -0.6, "binding_energy_eV": {"r²SCAN": 937.45, "HSE06": 937.43, "PBEsol": 937.45}, "shifts": [{"from": "the substrate's own line", "eV": {"r²SCAN": 0.06, "HSE06": -0.04, "PBEsol": 0.06}, "initial-state_part_in_r²SCAN_eV": -0.09, "final-state_part_in_r²SCAN_eV": 0.15}], "in_r²SCAN": {"bader_charge_without_and_with_the_hole_e": [0.35, 0.9], "correction_for_the_hole's_images_already_included_eV": 2.42}}, {"line": "O 1s", "atom": "O9", "which_is": "surface O bonded to 3 Cu, and to Hf of the species", "atoms_like_it_with_itself": 1, "bond_lengths_ang": {"Cu": [1.87, 1.9, 1.93], "species Hf": [2.09]}, "height_over_the_clean_face's_outermost_heavy_atom_ang": 0.1, "binding_energy_eV": {"r²SCAN": 536.1, "HSE06": 536.05, "PBEsol": 536.32}, "shifts": [{"from": "the substrate's own line", "eV": {"r²SCAN": 0.36, "HSE06": 0.38, "PBEsol": 0.31}, "initial-state_part_in_r²SCAN_eV": 0.11, "final-state_part_in_r²SCAN_eV": 0.25}], "in_r²SCAN": {"bader_charge_without_and_with_the_hole_e": [-1.19, -0.78], "correction_for_the_hole's_images_already_included_eV": 2.55}}], "agreement_of_the_functionals": {"shifts_whose_sign_they_agree_on": 6, "shifts_whose_sign_they_disagree_on": 0, "other_shifts_within_0.1_eV_of_zero_in_one_or_more": 4, "their_mean_span": "0.12 eV, or 45% of the shifts' mean size"}, "clean_face's_top_atoms'_binding_energies_in_r²SCAN_eV": ["O bonded to 3 Cu, 0.0 Å deep: 535.11", "Cu bonded to 2 O, 0.7 Å deep: 937.66", "O bonded to 4 Cu, 1.1 Å deep: 536.13", "Cu bonded to O, 1.2 Å deep: 937.54", "O bonded to 4 Cu, 2.5 Å deep: 535.58"], "structure": {"about": "In Å, with z along the outward normal. The atoms with lines are numbered, and the rest of the species and the slab's nearest atoms follow.", "cell_ang": [[11.965, 0.0, 0.0], [-5.982, 10.362, 0.0], [0.0, 0.0, 24.0]], "atoms": ["Hf1 0.00 0.00 0.00", "C2 -3.32 2.68 -0.89", "O3 1.73 -0.86 -0.24", "C4 -0.01 2.52 0.20", "C5 3.06 -1.11 0.10", "C6 -0.50 -2.48 0.52", "C7 0.57 -3.52 0.49", "Cu8 -3.24 2.59 -2.78", "O9 -0.36 0.44 -2.01", "C -0.88 -1.69 1.64", "C -1.33 -2.09 -0.55", "C -2.26 -1.12 -0.09", "C -1.99 -0.88 1.27", "H -0.42 -1.75 2.62", "H 1.13 -3.48 -0.45", "H 0.12 -4.52 0.56", "H 1.27 -3.40 1.31", "H -1.29 -2.51 -1.55", "H -3.04 -0.66 -0.67", "H -2.52 -0.20 1.91", "C 1.42 1.40 1.57", "C 1.35 2.15 0.38", "C 2.50 2.54 -0.49", "C -0.77 2.00 1.27", "C 0.12 1.31 2.13", "H 2.32 0.96 1.98", "H 2.73 3.61 -0.38", "H 2.26 2.38 -1.55", "H 3.40 1.97 -0.26", "H -0.40 3.11 -0.62", "H -1.82 2.14 1.42", "H -0.14 0.80 3.04", "H -2.71 3.48 -0.46", "H -3.03 1.73 -0.43", "H -4.36 2.87 -0.59", "H 3.74 -0.41 -0.42", "H 3.34 -2.13 -0.18", "H 3.22 -1.00 1.18", "O -3.37 2.62 -4.65", "Cu 1.19 -0.16 -2.85", "Cu -0.51 2.09 -2.95", "Cu -1.94 -0.01 -3.03", "Cu -8.35 2.87 -3.25", "Cu -5.26 7.76 -3.14", "O -3.52 -1.04 -3.22", "Cu -2.92 7.85 -2.77", "O -2.86 6.19 -2.06", "Cu -7.61 0.37 -2.90", "Cu -9.55 7.48 -2.96", "O -0.26 3.92 -3.22", "Cu -6.04 2.87 -2.75", "Cu -4.36 5.47 -2.78", "O -9.27 5.82 -2.27", "Cu -1.93 1.63 -5.22", "O -6.19 1.18 -2.15", "O -9.05 -0.73 -3.24", "Cu -4.92 0.13 -2.93", "Cu -1.62 5.09 -2.76", "Cu -7.70 5.21 -2.90", "Cu -10.71 4.93 -2.85", "Cu -3.37 4.35 -5.30", "Cu -4.90 1.79 -5.29"]}, "run_times": ["the ground state of a slab in VASP, in PBEsol and then r²SCAN and then HSE06, with its answer to a field (132 atoms): 3,612 s on 16 vCPUs (AMD EPYC).", "a core hole of a slab in VASP, in PBEsol and then r²SCAN and then HSE06, 9 runs (132 atoms): 2,521 to 3,345 s each on 16 vCPUs (AMD EPYC, Intel Xeon)."]}